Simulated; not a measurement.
{"formula": "LiSrAlF6", "space_group": "P-31c", "property": "relaxed structure and ground state", "method": {"name": "RPBE", "program": "dft", "in_general": "The crystal is relaxed with density functional theory in a plane-wave PAW code, using RPBE, a GGA functional, with spin. DFT starts from a learned potential's guess (PET-MAD or PET-OMat) where that lies near the starting structure, and from the starting structure too where the guess goes far. A few collinear magnetic orders are tried wherever a moment survives, and the relaxation keeps the starting symmetry unless such an order lowers it. All this is at 0 K, for perfectly ordered crystals, without zero-point energy, spin–orbit coupling, a Hubbard U or long-range dispersion forces."}, "values": {"volume_Å3_per_atom": 13.96, "density_g_per_cm3": 3.11, "formation_energy_eV_per_atom": -3.469, "band_gap_eV": 7.35, "least_direct_gap_eV": 7.37, "magnetic_order": "none"}, "structure": {"cell": {"a": 5.259, "c": 10.486}, "sites": [["Li", "2c", "1/3", "2/3", 0.25], ["Sr", "2b", 0, 0, 0], ["Al", "2d", "2/3", "1/3", 0.25], ["F", "12i", 0.0351, 0.3875, 0.6491]], "relaxed_in": "RPBE", "starting_structure": "a calculated one from the Materials Project", "before_relaxation": {"space_group": "P-31c", "cell": {"a": 5.04, "c": 10.247}, "sites": [["Li", "2c", "1/3", "2/3", 0.25], ["Sr", "2b", 0, 0, 0], ["Al", "2d", "2/3", "1/3", 0.25], ["F", "12i", 0.0279, 0.3861, 0.649]]}}, "notes_on_the_results": {"notes": ["Relaxed LiSrAlF₆: space group P-31c, 18 atoms in the primitive cell, 13.96 Å³ per atom, 3.11 g/cm³", "Neighbours: Li has 6 F at 2.10 Å [LiF₆ octahedron, angles 74 to 97°]. Sr has 6 F at 2.50 Å [SrF₆ octahedron, angles 85 to 95°]. Al has 6 F at 1.85 Å [AlF₆ octahedron, angles 86 to 93°]. F has 1 Al at 1.85 Å, 1 Li at 2.10 Å and 1 Sr at 2.50 Å. The shortest Li–Al distance is 3.04 Å.", "Formation energy: −3.469 eV per atom, from bcc Li (space group Im-3m), fcc Sr (space group Fm-3m, ferromagnetic in RPBE, unlike the real metal), fcc Al (space group Fm-3m) and F₂ molecules.", "Magnetism: no moments survive from a start with parallel spins.", "Band gap (RPBE): 7.35 eV, indirect, from a point near k = (0.24, 0.24, 0.36) to Γ. The least direct gap is 7.37 eV, at Γ. Here k is in the reciprocal axes of the conventional cell."]}, "run_times": {"this_calculation": ["RPBE single point, 2 runs (18 atoms): 24 s (48 k-points, spin-polarised) and 29 s (196 k-points) on 4 vCPUs (Intel Xeon).", "RPBE relaxation (18 atoms, 48 k-points, 6 steps): 28 s on 4 vCPUs (Intel Xeon).", "RPBE single point with band energies, 2 runs (18 atoms, 48 k-points): 14 s (bands at 15 k-points) and 17 s (bands at 36 k-points) on 4 vCPUs (Intel Xeon).", "Together these used 7.5 vCPU-minutes."]}}